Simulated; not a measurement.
{"formula": "ZrCoGe", "space_group": "Pnma", "property": "magnetic ordering temperature, exchange couplings and magnons", "method": {"name": "r²SCAN linear response, with a classical Monte Carlo", "program": "The DFT code and UppASD 6.0.2"}, "notes": ["The spins are turned slightly, with all the electrons free to relax, and the energy is mapped on E = −Σ J e·e over pairs of unit vectors, so a positive J favours parallel spins.", "The model leaves out anisotropy, which can hold a collinear order against a small gain.", "The Curie–Weiss temperature is much rougher than an ordering temperature, and can have the wrong sign where couplings compete.", "A coupling's neighbours are the number of such pairs that an atom of its first site has, on average.", "The remaining notes are on the crystal's structure and ground state.", "r²SCAN can give a metal moments that are too large, or that the real one lacks, and can choose the wrong order."], "caution": "Some of these results are doubtful; see the notes after them.", "structure": {"cell": {"a": 6.542, "b": 4.03, "c": 7.104}, "sites": [["Zr", "4c", 0.0017, 0.25, 0.2061], ["Co", "4c", 0.3511, 0.25, 0.9308], ["Ge", "4c", 0.2229, 0.25, 0.6004]], "relaxed_in": "r²SCAN", "starting_structure": "a calculated one from the Materials Project"}, "values": {"neel_temperature_K": null, "mean_field_temperature_K": null, "curie_weiss_temperature_K": 283, "model_keeps_the_order": false, "magnon_bandwidth_meV": null, "mean_spins_with_what_they_induce_μB": {"Co": 1.19}, "chief_couplings": [{"pair": "Co–Co", "distance_Å": 2.97, "neighbours": 2, "spins": "parallel", "J_meV": 30.2}, {"pair": "Co–Co", "distance_Å": 4.03, "neighbours": 2, "spins": "parallel", "J_meV": -4.9}, {"pair": "Co–Co", "distance_Å": 4.16, "neighbours": 2, "spins": "opposed", "J_meV": 1.0}, {"pair": "Co–Co", "distance_Å": 4.29, "neighbours": 4, "spins": "opposed", "J_meV": 4.7}, {"pair": "Co–Co", "distance_Å": 5.11, "neighbours": 2, "spins": "parallel", "J_meV": 7.2}, {"pair": "Co–Co", "distance_Å": 5.79, "neighbours": 4, "spins": "opposed", "J_meV": -3.7}, {"pair": "Co–Co", "distance_Å": 6.43, "neighbours": 2, "spins": "parallel", "J_meV": -2.0}, {"pair": "Co–Co", "distance_Å": 6.54, "neighbours": 2, "spins": "parallel", "J_meV": 4.6}]}, "ground_state": {"method": "r²SCAN", "program": "dft", "energy_above_hull_meV_per_atom": 0, "magnetic_order": "antiferromagnetic"}, "notes_on_the_results": {"notes": ["In this calculation it is a metal.", "All of one atom's couplings add up to: Co +77.9 meV. In such a sum each counts as positive where it favours this order. The model fades them out between 12 and 24 Å, and each sum is of the faded ones, though the chief couplings are given whole. In the model, parallel spins lie 2.4 meV per spin above this order, with the structure held.", "Cooled in UppASD, the model ends in a spiral or canted state, 10 meV per spin below this order. That gain is 20.7% of the cooled state's energy. In that state the Co–Co pairs at 2.97 Å that are parallel in this order have a mean cosine of +0.59, and the Co–Co pairs at 4.29 Å that are opposed in this order have a mean cosine of +0.59.", "In a classical Monte Carlo (UppASD) the cooled state orders at 253 K, against 379 K in mean field. Since that state isn't the collinear order that was calculated, neither of its temperatures is given as a value. Couplings from small turns may not hold so far from the calculated order, so they suggest only that turning some spins would lower it. Moments this small change their size as they turn, which the model leaves out, so the temperatures may be wrong by a factor of two or more.", "The response is on a k-mesh of 500 points, with a smearing of 0.1 eV.", "A metal's distant couplings converge slowly. In our test on 142 metals of up to 16 atoms, by the force theorem, a k-mesh 1.5 times as fine, with the couplings faded out by 36 Å, changed the mean-field temperature by a median 1%. It changed those stiffnesses and magnon speeds that we would give as values by a median 3%, and one in ten by over 14%, and it reversed the order's stability against small turns in 9 of the metals.", "The remaining notes are on the crystal's structure and ground state.", "Learned potentials relaxed some other structures of this formula and put them higher, and DFT didn't calculate them, so one may still be lower."]}, "run_times": {"this_property": ["r²SCAN single point (12 atoms, 90 k-points, spin-polarised, light settings): 19 s on 4 vCPUs (AMD EPYC).", "r²SCAN single point with exchange couplings (12 atoms, 500 k-points, spin-polarised): 13 min on 16 vCPUs (Intel Xeon).", "UppASD, classical Heisenberg Monte Carlo temperature scan with the model's ground state (4 spins and 2,460 couplings per cell, supercells of some thousands of spins): 6.2 min on 4 vCPUs (AMD EPYC).", "Together these used 3.9 vCPU-hours."]}}